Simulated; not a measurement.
{"material": "amorphous Si₉₅Mg₅ oxynitride with 95% N", "family": "silicate glasses and oxynitrides", "design": {"base": "Si", "second": "Mg", "second_percent": 5, "third": null, "third_percent": 0, "fourth": null, "fourth_percent": 0, "nitrogen": 95}, "nominal_atomic_percent": {"Mg": 2.15, "N": 54.09, "O": 2.85, "Si": 40.91}, "method": "One cell of this glass, which learned potentials quenched from the melt and DFT then relaxed. One cell's values scatter about the glass's. Springs kept the hot anions from pairing. So fast a quench leaves more disorder than a real glass has, and the composition may really crystallise or unmix. VASP then calculated the cells in r²SCAN+rVV10 at one k-point, without spin. A cell counts as relaxed if no force is over 0.15 eV/Å. A learned potential proposes how the ions follow a strain or a field, and directions in which it slides are pinned. That can leave one cell's modulus a fifth too high. The moduli are Voigt's averages, an upper bound. Neighbours are counted within 1.32 times the cation's usual distance to its three nearest anions, and their means are over the cations. The mean bond length averages each kind of bond's median. The formation energy is from the elements' crystals and molecules, whose runs had their own cutoff and k-meshes, with no correction. The electrons' responses are plain r²SCAN's. The spectrum is of independent electrons on a finer mesh, with the empty bands raised by HSE06's shift. Tauc's line is fitted where α is 30,000 to 200,000 per cm, and no gap is given where it ends well below the cells' lowest transitions. The index is at 633 nm, from ε∞ in a finite field, with that spectrum's dispersion.", "check_against_measurements": {"summary": "Against measurements on dense films and bulk glasses of oxides and oxynitrides, this method's mean error, and its root-mean-square error in a change, were: density 1% low and 5% (45 cases); Young's modulus 18% low and 21% (29 cases); index 1% high and 3% (34 cases); dielectric constant κ 3% low and 37% (76 cases); Tauc gap 13% low and 23% (31 cases, and 1 with no value). Over amorphous materials of all sorts, they were 1% high and 2% for 50 bond lengths, and 1% high and 13% for 53 coordination numbers. No formation energy or thermal conductivity was compared.", "properties": {"density": {"bar": "met", "least_change_taken_as_resolved": "12%"}, "Young's modulus": {"bar": "missed, with an error in a change of 21% (23% among films), against a bar of 11% and 64% for predicting no change", "least_change_taken_as_resolved": "26%"}, "refractive index": {"bar": "missed, with an error in a change of 4.1% among films, against a bar of 3.5% and 19% for predicting no change", "least_change_taken_as_resolved": "7%"}, "dielectric constant κ": {"bar": "missed, with an error in a change of 37% (45% among films), against a bar of 15% and 90% for predicting no change", "least_change_taken_as_resolved": "45%"}, "Tauc gap": {"bar": "missed, with an error in a change of 23%, against a bar of 9% and 39% for predicting no change", "least_change_taken_as_resolved": "26%"}, "mean bond length": {"bar": "missed, with an error in a change of 2.7% among films, against a bar of 2% and 22% for predicting no change", "least_change_taken_as_resolved": "4%"}, "mean coordination number": {"bar": "missed, with an error in a change of 13% (15% among films), against a bar of 10% and 69% for predicting no change", "least_change_taken_as_resolved": "17%"}}}, "atoms_in_the_cell": {"Mg": 2, "N": 54, "O": 3, "Si": 41}, "density_g_per_cm3": 3.03, "youngs_modulus_gpa": 254.092, "mean_coordination": 4.116, "mean_bond_length_angstrom": 1.772, "formation_energy_ev_per_atom": -1.18, "static_dielectric_constant": 8.424, "refractive_index": 2.011, "tauc_gap_ev": 4.625, "bulk_modulus_gpa": 169.158, "shear_modulus_gpa": 101.665, "electronic_dielectric_constant": 3.931, "hse06_gap_between_levels_at_gamma_ev": 3.632, "failures": [], "structure_from_the_learned_potential": {"cubic_cell_side_angstrom": 10.324, "positions_angstrom": {"Mg": [[0.128, 3.644, 6.853], [9.9, 6.549, 6.891]], "N": [[6.135, 8.938, 1.18], [1.368, 7.658, 6.116], [8.404, 9.486, 9.733], [1.635, 6.279, 3.48], [6.228, 1.904, 8.731], [6.738, 9.169, 5.527], [2.987, 5.307, 0.897], [2.623, 2.286, 5.062], [2.956, 7.924, 0.009], [9.046, 2.918, 8.67], [4.936, 9.512, 8.783], [3.755, 2.533, 10.161], [6.695, 7.455, 7.753], [8.979, 5.294, 3.278], [5.208, 6.577, 9.779], [4.839, 3.262, 5.491], [9.467, 4.651, 0.566], [7.405, 3.824, 6.648], [4.75, 9.732, 3.436], [7.952, 0.865, 7.129], [7.469, 6.365, 1.032], [10.072, 7.366, 1.489], [4.991, 6.683, 2.067], [6.322, 5.107, 4.174], [10.055, 8.394, 4.062], [2.244, 8.631, 2.862], [3.485, 10.312, 0.94], [3.787, 7.234, 7.604], [9.113, 2.175, 2.25], [1.204, 0.86, 2.919], [10.091, 2.621, 4.723], [7.491, 7.664, 3.344], [3.579, 9.134, 5.537], [8.568, 0.203, 4.372], [2.903, 5.179, 5.914], [9.171, 8.705, 6.866], [7.974, 6.425, 5.909], [0.701, 9.86, 0.847], [5.655, 4.082, 0.273], [10.277, 0.408, 8.472], [0.438, 2.137, 0.44], [2.348, 9.577, 8.127], [7.588, 5.234, 8.874], [8.67, 9.794, 1.842], [5.436, 0.747, 6.095], [3.374, 4.429, 8.56], [0.296, 5.12, 5.47], [3.78, 1.576, 7.598], [6.125, 1.05, 0.99], [1.423, 2.289, 8.078], [0.926, 3.973, 2.601], [0.957, 0.211, 5.836], [3.655, 4.511, 3.356], [7.191, 2.178, 4.572]], "O": [[5.405, 5.303, 7.068], [10.216, 5.214, 8.219], [4.227, 7.034, 4.378]], "Si": [[2.287, 5.004, 2.438], [7.743, 6.129, 4.206], [5.534, 2.355, 10.283], [2.798, 8.409, 6.905], [6.503, 7.469, 1.917], [3.034, 2.73, 8.589], [6.465, 3.613, 5.185], [4.08, 1.848, 5.955], [10.247, 4.322, 4.028], [3.318, 9.373, 9.667], [1.37, 0.531, 7.534], [5.229, 0.687, 7.939], [8.568, 9.081, 3.451], [3.929, 4.265, 10.226], [3.829, 5.543, 7.329], [0.19, 8.968, 5.63], [1.171, 1.467, 4.556], [5.164, 9.648, 5.153], [10.13, 3.354, 1.441], [3.566, 8.479, 3.903], [3.931, 6.789, 0.642], [3.39, 3.868, 4.891], [7.303, 0.605, 5.53], [0.064, 1.944, 9.148], [9.657, 8.896, 0.672], [2.073, 10.015, 1.875], [8.714, 1.868, 3.883], [1.637, 6.119, 5.225], [4.848, 5.763, 3.494], [9.013, 5.948, 1.612], [6.995, 5.554, 7.261], [7.315, 10.059, 0.69], [7.544, 8.031, 6.457], [10.269, 0.943, 1.678], [6.52, 5.528, 10.173], [5.018, 10.154, 1.729], [9.108, 4.587, 9.209], [8.851, 9.985, 8.07], [7.602, 2.475, 7.783], [5.222, 7.761, 8.492], [0.814, 7.654, 2.903]]}}, "structure_relaxed_by_dft": {"cubic_cell_side_angstrom": 10.318, "positions_angstrom": {"Mg": [[0.118, 3.64, 6.842], [9.904, 6.543, 6.881]], "N": [[6.133, 8.936, 1.185], [1.367, 7.657, 6.111], [8.409, 9.475, 9.732], [1.641, 6.27, 3.478], [6.222, 1.916, 8.728], [6.742, 9.168, 5.518], [2.98, 5.3, 0.894], [2.625, 2.279, 5.062], [2.954, 7.918, 0.002], [9.041, 2.918, 8.666], [4.935, 9.503, 8.774], [3.76, 2.525, 10.151], [6.681, 7.438, 7.734], [8.97, 5.298, 3.273], [5.202, 6.563, 9.77], [4.84, 3.251, 5.475], [9.458, 4.649, 0.566], [7.405, 3.831, 6.645], [4.739, 9.739, 3.431], [7.946, 0.869, 7.134], [7.459, 6.365, 1.039], [10.066, 7.361, 1.493], [4.979, 6.685, 2.067], [6.313, 5.107, 4.169], [10.045, 8.384, 4.059], [2.239, 8.627, 2.864], [3.487, 10.307, 0.937], [3.784, 7.226, 7.594], [9.112, 2.171, 2.25], [1.209, 0.86, 2.927], [10.094, 2.621, 4.722], [7.48, 7.662, 3.349], [3.582, 9.132, 5.536], [8.559, 0.206, 4.37], [2.903, 5.168, 5.91], [9.169, 8.704, 6.86], [7.974, 6.416, 5.903], [0.703, 9.858, 0.858], [5.654, 4.08, 0.284], [10.274, 0.408, 8.459], [0.435, 2.132, 0.432], [2.347, 9.574, 8.126], [7.584, 5.241, 8.874], [8.663, 9.785, 1.85], [5.445, 0.748, 6.089], [3.372, 4.421, 8.56], [0.296, 5.12, 5.462], [3.781, 1.565, 7.595], [6.128, 1.052, 0.989], [1.425, 2.29, 8.057], [0.919, 3.975, 2.594], [0.959, 0.21, 5.826], [3.656, 4.5, 3.347], [7.19, 2.185, 4.576]], "O": [[5.398, 5.281, 7.063], [10.215, 5.206, 8.209], [4.212, 7.027, 4.377]], "Si": [[2.286, 4.996, 2.434], [7.732, 6.127, 4.2], [5.538, 2.36, 10.285], [2.797, 8.403, 6.902], [6.492, 7.465, 1.921], [3.034, 2.723, 8.583], [6.462, 3.619, 5.183], [4.083, 1.845, 5.957], [10.238, 4.325, 4.02], [3.318, 9.371, 9.667], [1.372, 0.532, 7.523], [5.239, 0.685, 7.939], [8.554, 9.073, 3.46], [3.926, 4.259, 10.225], [3.823, 5.535, 7.327], [0.187, 8.965, 5.624], [1.169, 1.469, 4.558], [5.162, 9.647, 5.148], [10.126, 3.349, 1.433], [3.561, 8.477, 3.901], [3.923, 6.781, 0.638], [3.393, 3.862, 4.884], [7.301, 0.613, 5.535], [0.068, 1.943, 9.135], [9.655, 8.895, 0.685], [2.077, 10.018, 1.885], [8.71, 1.871, 3.884], [1.642, 6.114, 5.223], [4.839, 5.759, 3.492], [9.006, 5.947, 1.61], [6.987, 5.562, 7.26], [7.314, 10.05, 0.693], [7.546, 8.026, 6.451], [10.267, 0.943, 1.683], [6.517, 5.523, 10.175], [5.02, 10.155, 1.726], [9.104, 4.588, 9.202], [8.846, 9.98, 8.067], [7.595, 2.481, 7.781], [5.212, 7.75, 8.488], [0.814, 7.645, 2.903]]}}, "run_times": ["melt and quench on the learned potential PET-MAD-S 1.6 (with VASP's single points, to correct its pressure), 6 runs (99 to 100 atoms): 6,410 to 7,609 s each on 4 vCPUs (AMD EPYC).", "r²SCAN+rVV10 relaxation in VASP, 6 runs (99 to 100 atoms): 210 to 352 s each on 16 vCPUs (AMD EPYC, Intel Xeon).", "r²SCAN response to a field in VASP, 4 runs (100 atoms): 595 to 1,010 s each on 16 vCPUs (AMD EPYC, Intel Xeon).", "r²SCAN+rVV10 force constants in VASP, 4 runs (100 atoms): 359 to 501 s each on 16 vCPUs (AMD EPYC, Intel Xeon).", "r²SCAN+rVV10 elastic constants in VASP, 6 runs (99 to 100 atoms): 454 to 1,058 s each on 16 vCPUs (AMD EPYC, Intel Xeon).", "HSE06 levels in VASP, 4 runs (100 atoms): 85 to 123 s each on 16 vCPUs (AMD EPYC, Intel Xeon).", "r²SCAN optical spectrum in VASP, 4 runs (100 atoms): 371 to 705 s each on 16 vCPUs (AMD EPYC)."]}